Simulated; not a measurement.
{"formula": "Cs2KTlBr6", "space_group": "Fm-3m", "property": "relaxed structure and formation energy", "method": {"name": "r²SCAN+rVV10", "program": "dft"}, "notes": ["A learned potential took the relaxation's first steps, and DFT finished it. No distortion of lower symmetry was looked for, except any that an order of spins or orbitals brings, so the crystal may be unstable against one.", "The values with spin–orbit coupling rest on a further run, with no atom moved. All the others leave it out.", "The hull is built from a list of measured and predicted phases of these elements, in the same method. Most of those were relaxed by a learned potential and then loosely by DFT, which in a few left the potential's cell as it was.", "Without spin–orbit coupling, which lowers free atoms of Tl, Pb, Bi and Po, the cohesive energy is too high.", "The formation energy is relative to bcc Cs, bcc K, hcp Tl and solid Br₂.", "Our list of phases has no other structure of this formula, so none was compared.", "The relaxed crystal is itself among the listed phases, one from the Materials Project.", "The gap of a halide in r²SCAN+rVV10 is typically 25 to 35% too narrow, by our tests."], "structure": {"cell": {"a": 11.552}, "sites": [["Cs", "8c", 0.25, 0.25, 0.25], ["K", "4a", 0, 0, 0], ["Tl", "4b", 0.5, 0.5, 0.5], ["Br", "24e", 0.2636, 0, 0]], "relaxed_in": "r²SCAN+rVV10", "before_relaxation": {"source": "a calculated one from the Materials Project", "space_group": "Fm-3m", "cell": {"a": 11.905}, "sites": [["Cs", "8c", 0.25, 0.25, 0.25], ["K", "4a", 0, 0, 0], ["Tl", "4b", 0.5, 0.5, 0.5], ["Br", "24e", 0.266, 0, 0]]}}, "values": {"formation_energy_eV_per_atom": -1.473, "energy_above_hull_meV_per_atom": 34, "cohesive_energy_eV_per_atom": 2.85, "band_gap_eV": 1.91, "gap_is_direct": true, "least_direct_gap_eV": 1.91, "density_g_per_cm3": 4.26, "volume_Å3_per_atom": 38.54, "magnetic_order": "none", "formation_energy_with_spin_orbit_eV_per_atom": -1.465, "band_gap_with_spin_orbit_eV": 1.83, "least_direct_gap_with_spin_orbit_eV": 1.83, "dimensions_of_bonding": 3, "is_polar": false, "nearest_neighbours_Å": {"Tl–Br": 2.73, "K–Br": 3.05, "Cs–Br": 4.09}, "neighbours": {"Cs": "12 Br at 4.09 Å [CsBr₁₂ cuboctahedron]", "K": "6 Br at 3.05 Å [KBr₆ octahedron]", "Tl": "6 Br at 2.73 Å [TlBr₆ octahedron]", "Br": "1 Tl at 2.73 Å, 1 K at 3.05 Å and 4 Cs at 4.09 Å"}, "lowest_mixture_of_other_formulas": [{"formula": "Cs11Tl6Br29", "space_group": "C2", "share_of_atoms": 0.767, "formation_energy_eV_per_atom": -1.36, "structure_is_by_analogy": true}, {"formula": "KBr", "space_group": "Fm-3m", "share_of_atoms": 0.2, "formation_energy_eV_per_atom": -1.979, "structure_is_from": "the Materials Project"}, {"formula": "CsBr", "space_group": "Pm-3m", "share_of_atoms": 0.033, "formation_energy_eV_per_atom": -2.06, "structure_is_from": "the Materials Project"}], "energy_above_that_mixture_meV_per_atom": 34}, "notes_on_the_results": {"notes": ["No moments survive from a start with parallel spins.", "The band gap is direct, at Γ."], "on_the_method": {"known_error": "On compounds with a large volume per atom in our tests, it missed measured formation enthalpies by 0.06 eV per atom and volumes by 1.7% on average. Its competing phases and elements may have used any of our builds. Put on one zero, their energies agreed within 0.13 meV per atom in nine of ten, but about one magnetic run in fifty ended in another state."}}, "run_times": {"relaxation_and_ground_state": ["The learned potential PET-MAD, first guess at the structure, which DFT may not use (10 atoms): 11 s on 4 vCPUs (AMD EPYC).", "r²SCAN+rVV10 single point, 2 runs (10 atoms): 3 s (16 k-points) and 6 s (3×3×3 k-mesh, spin-polarised) on 4 vCPUs (AMD EPYC).", "r²SCAN+rVV10 relaxation (10 atoms, 3×3×3 k-mesh, 4 steps): 10 s on 4 vCPUs (Intel Xeon).", "r²SCAN+rVV10 relaxation (10 atoms, 5×5×5 k-mesh, 2 steps): 8 s on 16 vCPUs (AMD EPYC).", "r²SCAN+rVV10 single point with band energies, 2 runs (10 atoms, 3×3×3 k-mesh): 4 s (bands at 2 k-points) and 7 s (bands at 22 k-points) on 4 vCPUs (Intel Xeon).", "r²SCAN+rVV10+SOC single point with band energies (10 atoms, 16 k-points, bands at 6 k-points): 6 s on 16 vCPUs (Intel Xeon).", "Together these used 6.5 vCPU-minutes."]}}